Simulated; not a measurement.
{"formula": "PdSe", "space_group": "R3m", "property": "plasma frequency and Fermi velocity", "method": {"name": "r²SCAN", "program": "The DFT code and BoltzTraP2 26.3.1", "known_error": "In our tests on 28 metals, its plasma frequencies missed the measured ones by 13% in the median and were mostly too high, most of all in the magnets Fe and FeSn, at 1.7 and 2.6 times the measured."}, "notes": ["BoltzTraP2 interpolated the bands from 226 irreducible k-points. The sums over the Fermi surface are at 300 K, without spin–orbit coupling. The plasma frequency is Drude's, unscreened. All electrons are taken to have one mean free path λ, which isn't calculated. Correlations that make electrons heavier are left out."], "caution": "The crystal's structure or ground state is in some doubt; see the notes after the results.", "values": {"plasma_frequency_eV": 3.54, "rms_fermi_velocity_1e5_m_per_s": 4.69, "resistivity_times_mean_free_path_1e-16_ohm_m2": 20.0, "lowest_plasma_frequency_eV": 2.14, "highest_plasma_frequency_eV": 5.34, "resistivity_times_mean_free_path_along_best_axis_1e-16_ohm_m2": 9.7, "resistivity_times_mean_free_path_along_worst_axis_1e-16_ohm_m2": 42.5}, "structure": {"cell": {"a": 10.725, "c": 3.472}, "sites": [["Pd", "9b", 0.0864, 0.9136, 0], ["Se", "9b", 0.2203, 0.7797, 0.1522]], "relaxed_in": "r²SCAN", "starting_structure": "a calculated one from the Open Quantum Materials Database"}, "ground_state": {"method": "r²SCAN", "program": "dft", "energy_above_hull_meV_per_atom": 60, "magnetic_order": "none"}, "notes_on_the_results": {"notes": ["The plasma frequency is 2.14 eV in the ab plane and 5.34 along c, with a root mean square of 3.54. On their own k-mesh, these sums have 0.42 states per eV and atom at the Fermi level.", "The resistivity times λ is 42.5 × 10⁻¹⁶ Ω m² in the ab plane and 9.70 along c, with a harmonic mean of 20.0.", "The remaining notes are on the crystal's structure and ground state.", "The crystal lies 60 meV per atom above another structure of this formula, a measured one (COD 8101145) in space group P4_2/mbc."]}, "run_times": {"this_property": ["r²SCAN single point with band energies, 2 runs (6 atoms, 432 k-points): 22 s (bands at 88 k-points) and 37 s (bands at 226 k-points) on 4 vCPUs (AMD EPYC).", "r²SCAN single point with band energies (6 atoms, 432 k-points, bands at 320 k-points): 15 s on 16 vCPUs (AMD EPYC).", "BoltzTraP2, band interpolation and Boltzmann transport, 2 runs (6 atoms, 4 bands): 4 s (88 irreducible k-points) and 4 s (226 irreducible k-points) on 4 vCPUs (AMD EPYC).", "Together these used 8.5 vCPU-minutes."]}}